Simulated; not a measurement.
{"formula": "Na2Ta4O11", "space_group": "R-3c", "property": "point defect", "of": {"defect": "interstitial H"}, "method": {"name": "HSE06 supercell at one k-point, with the atoms held where r²SCAN left them after a search in PBEsol, and corrected for its size", "program": "VASP 6.6.1, with our DFT code for the band gap and the permittivities, and pydefect 0.10.1 for the correction", "known_error": "Hydrogen's levels were 0.09 eV from measured ones on average in eight semiconductors, though in wide gaps it came out deep where a shallow state is also seen."}, "notes": ["Charges from +1 to −1 were calculated, in a supercell of 102 atoms whose images lie 10.8 Å apart. There, at one mean-value k-point, away from Γ, VASP relaxed eleven defect structures with PBEsol, and then, with r²SCAN, the best at each charge that the defect held. A relaxation stops, often at its first step in the second functional, once it is predicted to gain under 4 meV more in the first or 8 meV in the second, and that gain is counted. One that runs out of steps may have up to 50 meV left. The size correction (after Kumagai and Oba) uses a static permittivity of 43 to 75 by axis.", "Only its likeliest places were calculated, so a lower one may have been missed. Only the nearest neighbours are listed, so longer bonds may be left out.", "In such a compound of Ta, HSE06's gap may be too wide as well as too narrow, and the levels' depths err with it.", "The remaining notes are on the crystal's structure and ground state.", "In a wide-gap oxide of Ti, V, Nb, Ta, Mo or W, the gap in r²SCAN is typically 0 to 15% below the measured edge of absorption, by our tests.", "With spin–orbit coupling a gap in r²SCAN is usually too narrow, so it needn't be nearer the real one than the gap without."], "caution": "The crystal's structure or ground state is in some doubt; see the notes after the results.", "structure": {"cell": {"a": 6.212, "c": 36.685}, "sites": [["Na", "12c", 0, 0, 0.1655], ["Ta", "6b", 0, 0, 0], ["Ta", "18e", 0.3633, 0, 0.25], ["O", "12c", 0, 0, 0.0939], ["O", "18e", 0.752, 0, 0.25], ["O", "36f", 0.0319, 0.2775, 0.5307]], "relaxed_in": "r²SCAN", "starting_structure": "a measured one from the Crystallography Open Database"}, "values": {"host_band_gap_eV": 5.01, "stable_charges": [1, -1], "transition_levels": [{"charges": "+1/-1", "above_valence_band_eV": 4.23, "below_conduction_band_eV": 0.79}]}, "ground_state": {"method": "r²SCAN", "program": "our DFT code", "energy_above_hull_meV_per_atom": 0, "magnetic_order": "none"}, "notes_on_the_results": {"notes": ["VASP then ran HSE06 on four of the defect's structures and on the perfect cell, with the atoms held. Those are the states that were stable in r²SCAN or might become so, and the hybrid hasn't tested any other charge. The valence-band top is the perfect cell's highest level, moved by r²SCAN's step from its k-point to the true top, and the gap of 5.0 eV is HSE06's by our DFT code. These values leave out spin–orbit coupling, which narrows the ground state's gap by 0.13 eV.", "As the Fermi level rises through the gap, the defect's charge goes from +1 to −1. (+1/−1) lies 4.23 eV above the valence-band top and 0.79 eV below the conduction-band bottom. It takes more than one electron at once (negative U), and there the charge 0 lies 0.74 eV higher.", "Counting from the valence-band top, the study from r²SCAN's energies, in the same gap, has (+1/−1) at 4.11 eV.", "At a charge of +1, it has 1 O at 0.98 Å. At a charge of −1, it has 1 Ta at 1.72 Å and 1 Na at 2.04 Å.", "The remaining notes are on the crystal's structure and ground state.", "The ground state's band edges weren't searched for again with spin–orbit coupling, so its gap with that may be too wide."]}, "run_times": {"this_property": ["Our DFT code, r²SCAN single point (34 atoms, 32 k-points): 26 s on 4 vCPUs (Intel Xeon).", "Our DFT code, HSE06 single point (34 atoms, 16 k-points): 34 s on 16 vCPUs (AMD EPYC).", "Our DFT code, r²SCAN single point with band energies (34 atoms, 50 k-points, bands at 4 k-points): 13 s on 4 vCPUs (AMD EPYC).", "Our DFT code, r²SCAN DFPT Γ-point phonons, permittivity and Born charges with their ground state (34 atoms, 32 k-points, further k-points of its own for the field's response): 93 s on 16 vCPUs (AMD EPYC).", "pydefect, finite-size charge corrections, 19 runs: 2 to 4 s each on 4 vCPUs, summing to 44 s.", "Its runs, timed or not, include those on the perfect crystal, and the semilocal search for the defect's structures."]}}